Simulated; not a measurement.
{"formula": "NbPd3", "space_group": "I4/mmm", "property": "vacancy", "of": {"defect": "Pd vacancy", "site": ["Pd", "2b", 0, 0, 0.5], "charge": 0}, "method": {"name": "r²SCAN supercell, relaxed in a fixed cell", "program": "dft", "known_error": "In 25 pure metals the vacancy's energy was 0.3 eV from the measured one on average and up to 1.1 eV off; no alloy or metallic compound was checked, and of magnetic compounds only two oxides, whose O vacancies were 0.3 and 0.9 eV too high."}, "notes": ["It is in a supercell of 64 atoms that repeats every 11.0 Å.", "In the compound the chemical potential of Pd is at most its element's, and wherever it is lower, the vacancy costs less by as much.", "An element's sites are numbered in the order in which the structure lists them."], "structure": {"cell": {"a": 3.901, "c": 8.027}, "sites": [["Nb", "2a", 0, 0, 0], ["Pd", "2b", 0, 0, 0.5], ["Pd", "4d", 0, 0.5, 0.25]], "relaxed_in": "r²SCAN", "starting_structure": "a measured one from the Crystallography Open Database"}, "values": {"formation_energy_with_its_atom_put_in_its_element_eV": 1.87, "the_same_with_no_atom_moved_eV": 1.98, "element_as": "fcc Pd (space group Fm-3m, ferromagnetic in r²SCAN, unlike the real metal; the moments lower it by about 10 meV per atom)", "change_of_net_moment_muB": 0.0}, "ground_state": {"method": "r²SCAN", "program": "dft", "energy_above_hull_meV_per_atom": 0, "magnetic_order": "none"}, "notes_on_the_results": {"notes": ["Of the sites that DFT relaxed, the cheapest is Pd1.", "Relaxing moves the nearest atoms: 4 Nb by 0.03 Å inwards on average; 8 Pd by 0.05 Å inwards on average.", "A learned potential (PET-OMat) gave DFT its first guesses, and found no other low minimum by pushing the atoms around this vacancy. Also relaxed: Pd2, 0.42 eV higher (its largest move is Pd's 0.07 Å)."]}, "run_times": {"this_property": ["The learned potential PET-OMat, relaxations of a supercell with a vacancy (63 atoms, 2 defect positions): 32 s on 16 vCPUs (Intel Xeon).", "r²SCAN relaxation in a fixed cell, 3 runs (16 k-points): from 87 s (64 atoms, 4 steps) to 4.5 min (63 atoms, 4 steps) on 16 vCPUs, summing to 7.9 min.", "r²SCAN single point, 7 runs (63 atoms): from 41 s (16 k-points) to 2.8 min (16 k-points, spin-polarised) on 16 vCPUs, summing to 12 min.", "r²SCAN single point, 2 runs (4 atoms): 2 s (256 k-points) and 6 s (2,304 k-points) on 4 vCPUs (AMD EPYC).", "Together these used 5.6 vCPU-hours.", "Its runs, timed or not, include those on the perfect crystal, but not any shared ones behind its element's energy."]}}